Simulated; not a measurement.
{"formula": "AuGe2S2", "space_group": "C2/m", "property": "Mössbauer parameters", "of": {"nucleus": "197Au"}, "method": {"name": "r²SCAN+rVV10", "program": "dft", "known_error": "Those of linear gold(I) were 11 to 38% too small, and those of square-planar gold(III) up to 1.9 mm/s off, most of all where the measured one is near zero."}, "notes": ["Spin–orbit coupling is left out, which can move the gradients at and beside Au. In our tests it moved some heavy elements' by next to nothing, and Bi's in Bi₂Se₃ by over half.", "The line was fitted to shifts from −1.47 to +2.45 mm/s, so one outside that range may be further off."], "structure": {"cell": {"a": 21.173, "b": 3.397, "c": 5.98, "beta": 102.07}, "sites": [["Au", "4i", 0.2251, 0, 0.3044], ["Ge", "4i", 0.1172, 0, 0.4096], ["Ge", "4i", 0.3133, 0, 0.0701], ["S", "4i", 0.1097, 0, 0.7981], ["S", "4i", 0.4491, 0, 0.7237]], "relaxed_in": "r²SCAN+rVV10", "starting_structure": "a calculated one from the Alexandria database"}, "values": {"sites": {"Au": {"isomer_shift_mm_per_s": null, "quadrupole_splitting_mm_per_s": -3.7, "Vzz_1e21_V_per_m2": -34.9, "asymmetry": 0.01, "Vzz_axis": "towards a neighbouring Ge"}}}, "ground_state": {"method": "r²SCAN+rVV10", "program": "dft", "energy_above_hull_meV_per_atom": 54, "magnetic_order": "none"}, "notes_on_the_results": {"notes": ["The parameters are for atoms at rest. Velocities are for the γ ray of 77.3 keV. The splitting has the sign of eQVzz, for the ground level's tabulated quadrupole moment Q of +547 mb (Stone, IAEA, INDC(NDS)-0833, 2021).", "At Au the isomer shift comes out as +2.75 mm/s.", "By Löwdin's projections in the DFT code, Au's d orbitals hold 9.61 electrons, and dxy + dx²−y² − (dxz + dyz)/2 − dz² is +0.11, with z along the axis of Vzz. These counts move charge from anions to cations, so they compare only between sites with like neighbours, and to about 0.03 electron. A positive imbalance makes Vzz more positive, but uneven p orbitals, which aren't counted, often outweigh it.", "The isomer shift is against a source in Pt, from the density at the nucleus by a straight line that is fitted to the measured shifts of 12 sites. It misses those by nearly a fifth of their range, so the shift isn't given as a value."]}, "run_times": {"this_property": ["r²SCAN+rVV10 single point with electric field gradients (10 atoms, 1,980 k-points): 43 s on 16 vCPUs (Intel Xeon).", "r²SCAN+rVV10 single point with electric field gradients on a coarser k-mesh as a check (10 atoms, 960 k-points): 58 s on 4 vCPUs (Intel Xeon).", "r²SCAN+rVV10 single point (10 atoms, 480 k-points): 23 s on 16 vCPUs (AMD EPYC).", "Together these used 21 vCPU-minutes."]}}